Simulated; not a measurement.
{"formula": "LaRh3Sb", "space_group": "Cmcm", "property": "Mössbauer parameters", "of": {"nucleus": "121Sb"}, "method": {"name": "r²SCAN", "program": "dft", "known_error": "In our tests its isomer shifts missed 16 measured ones by 0.5 mm/s on average, and its quadrupole couplings missed 83 measured ones of various elements, three of them Sb's, by 10% in the median."}, "notes": ["The parameters are for atoms at rest. Velocities are for the γ ray of 37.13 keV. The coupling is eQVzz, for the ground level's tabulated quadrupole moment Q of −543 mb (Stone, IAEA, INDC(NDS)-0833, 2021).", "The isomer shift is against InSb, from the density at the nucleus by a straight line that is fitted to the measured shifts of 16 sites. In our tests that line put InSb itself at +0.47 mm/s, and not at zero. How well it ranks similar crystals hasn't been tested.", "Spin–orbit coupling is left out, which can move the gradients at and beside Sb. In our tests it moved some heavy elements' by next to nothing, and Bi's in Bi₂Se₃ by over half."], "values": {"sites": {"Sb": {"isomer_shift_mm_per_s": 2.08, "quadrupole_coupling_mm_per_s": -8.32, "Vzz_1e21_V_per_m2": 19.0, "asymmetry": 0.23, "Vzz_axis": "along c"}}}, "structure": {"cell": {"a": 6.051, "b": 12.401, "c": 5.121}, "sites": [["La", "4c", 0, 0.4038, 0.25], ["Rh", "4a", 0, 0, 0], ["Rh", "8g", 0.2186, 0.1627, 0.25], ["Sb", "4c", 0, 0.8146, 0.25]], "relaxed_in": "r²SCAN", "starting_structure": "a calculated one from the Alexandria database"}, "ground_state": {"method": "r²SCAN", "program": "dft", "energy_above_hull_meV_per_atom": 73, "magnetic_order": "none"}, "notes_on_the_results": {"notes": ["By Löwdin's projections, Sb's valence shell holds 1.47 s and 3.30 p electrons, of which the p orbital along the axis of Vzz holds 1.05 electrons, and the two across it 1.12 each on average. These counts move charge from anions to cations, so they compare only between sites with like neighbours, and to about 0.03 electron. In our tests an imbalance of under 0.2 electron followed the gradient poorly. In a few test crystals an s electron was worth about −19 mm/s of shift, and a p electron +1."]}, "run_times": {"this_property": ["r²SCAN single point with electric field gradients, 2 runs (10 atoms): 15 s (1,024 k-points) and 40 s (2,048 k-points) on 16 vCPUs (Intel Xeon).", "r²SCAN single point (10 atoms, 448 k-points): 61 s on 4 vCPUs (Intel Xeon).", "Together these used 19 vCPU-minutes."]}}